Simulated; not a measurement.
{"formula": "MgZn2BeO4", "space_group": "I-42m", "property": "Seebeck coefficient against doping and temperature", "of": {"carriers": "holes"}, "method": {"name": "Boltzmann equation at a constant relaxation time, on HSE06's bands with spin–orbit coupling, as our own script fitted them to its levels and r²SCAN's", "program": "The DFT code and BoltzTraP2 26.3.1", "known_error": "In our only tests with gaps over 1 eV in r²SCAN, on three oxides and TiCoSb, whose gaps reach 2.2 eV, it fell short of all 14 measured coefficients, typically by a third."}, "notes": ["BoltzTraP2 interpolated the bands from 130 k-points that symmetry leaves distinct, and misses further points near the edges by about 1 meV.", "Each mass is that of one parabolic band with as many holes and the same conductivity or Seebeck coefficient.", "The values without an axis are for grains of all orientations side by side.", "While one sign of carrier conducts, the coefficient depends on how the relaxation time changes with energy, and not on its length. The second set of values has scattering in proportion to the density of states, which in doped crystals missed measurements by more, nearly always falling short, and sometimes had the wrong sign.", "Doping only moves the Fermi level in the static crystal's bands, which is crude at 10²¹ per cm³. Phonon drag and polarons are left out, and whether the crystal can be so doped or so heated isn't calculated.", "The remaining notes are on the crystal's structure and ground state.", "The gap in r²SCAN is typically 20 to 30% too narrow, by our tests."], "caution": "Some of these results are doubtful; see the notes after them.", "values": {"net_doping_per_cm3": [1e+18, 1e+19, 1e+20, 1e+21], "seebeck_coefficient_microvolt_per_K": {"300 K": [646, 448, 255, 103], "600 K": [760, 562, 366, 190], "900 K": [829, 631, 434, 246]}, "seebeck_coefficient_with_scattering_by_density_of_states_microvolt_per_K": {"300 K": [586, 389, 198, 52], "600 K": [680, 482, 286, 110], "900 K": [742, 544, 347, 160]}, "seebeck_coefficient_by_axis_microvolt_per_K": {"a": {"300 K": [651, 453, 260, 107], "600 K": [767, 569, 373, 197], "900 K": [836, 637, 440, 251]}, "c": {"300 K": [637, 439, 246, 95], "600 K": [745, 546, 351, 175], "900 K": [813, 615, 418, 231]}}, "conductivity_over_relaxation_time_1e18_per_ohm_m_s": {"300 K": [0.014, 0.14, 1.4, 13], "600 K": [0.012, 0.12, 1.2, 12], "900 K": [0.011, 0.11, 1.1, 10]}, "conductivity_over_relaxation_time_by_axis_1e18_per_ohm_m_s": {"a": {"300 K": [0.014, 0.14, 1.4, 13], "600 K": [0.013, 0.13, 1.3, 12], "900 K": [0.012, 0.12, 1.2, 11]}, "c": {"300 K": [0.014, 0.14, 1.4, 11], "600 K": [0.011, 0.11, 1.1, 10], "900 K": [0.0091, 0.091, 0.9, 8.4]}}, "fermi_level_below_the_valence_band_top_eV": {"300 K": [-0.13, -0.07, 0.0, 0.1], "600 K": [-0.32, -0.2, -0.08, 0.07], "900 K": [-0.54, -0.36, -0.18, 0.01]}, "conductivity_mass_in_electron_masses": {"300 K": [2.0, 2.0, 2.0, 2.2], "600 K": [2.3, 2.3, 2.3, 2.4], "900 K": [2.6, 2.6, 2.6, 2.7]}, "seebeck_mass_in_electron_masses": {"300 K": [3.3, 3.3, 3.3, 3.7], "600 K": [3.9, 3.9, 4.0, 4.4], "900 K": [4.5, 4.5, 4.5, 4.7]}, "highest_power_factor_over_relaxation_time_1e10_W_per_m_K2_s": {"300 K": 13, "600 K": 42, "900 K": 62}, "doping_at_that_power_factor_per_cm3": {"300 K": 1e+21, "600 K": 1e+21, "900 K": 1e+21}, "seebeck_coefficient_at_that_power_factor_microvolt_per_K": {"300 K": 103, "600 K": 190, "900 K": 246}, "gap_of_these_bands_eV": 3.98}, "structure": {"cell": {"a": 4.387, "c": 8.591}, "sites": [["Mg", "2a", 0, 0, 0], ["Zn", "4d", 0, 0.5, 0.25], ["Be", "2b", 0, 0, 0.5], ["O", "8i", 0.2212, 0.2212, 0.3888]], "relaxed_in": "r²SCAN", "starting_structure": "a calculated one from the Alexandria database"}, "ground_state": {"method": "r²SCAN", "program": "dft", "energy_above_hull_meV_per_atom": 76, "magnetic_order": "none"}, "notes_on_the_results": {"notes": ["The bands are r²SCAN's, corrected by a fit to HSE06's own levels at 59 k-points. Near the edges the fit misses a point that is left out of it by about 1 meV, on average.", "The bands have a gap of 3.98 eV, against a gap of 2.77 eV in r²SCAN with spin–orbit coupling.", "Within 0.3 eV of their top, the valence bands have maxima at Γ (one valley, shared by 2 bands) and at the zone-boundary point k = (0.5, 0.5, 0) (one valley, 0.26 eV lower). Here k is in the reciprocal axes of the conventional cell. Valleys with a barrier of under 15 meV between them count as one.", "The highest power factor is sought among the dopings of 10¹⁷ to 10²¹ per cm³ that give the coefficient the carriers' own sign, and leave the Fermi level within 0.5 eV of the gap. At 300, 600 and 900 K it is still rising at one of those limits."]}, "run_times": {"this_property": ["r²SCAN+SOC single point with band energies, 2 runs (8 atoms, 128 k-points): 7 s (bands at 50 k-points) and 9 s (bands at 81 k-points) on 16 vCPUs (AMD EPYC).", "r²SCAN+SOC single point with band energies, 3 runs (8 atoms, 128 k-points): from 9 s (bands at 4 k-points) to 14 s (bands at 19 k-points) on 4 vCPUs (AMD EPYC), summing to 35 s.", "Gaussian-process model of a hybrid's correction to the bands, 3 runs: 1 to 2 s each on 4 vCPUs (AMD EPYC), summing to 4 s.", "HSE06+SOC single point with band energies, 2 runs (8 atoms, 75 k-points, light settings): 30 s (bands at 27 k-points) and 33 s (bands at 20 k-points) on 16 vCPUs (AMD EPYC).", "BoltzTraP2, band interpolation and Boltzmann transport (8 atoms, 12 bands, 130 irreducible k-points): 7 s on 4 vCPUs (AMD EPYC).", "BoltzTraP2, band interpolation and search for valleys (8 atoms, 12 bands, 130 irreducible k-points): 4 s on 4 vCPUs (AMD EPYC).", "Together these used 24 vCPU-minutes."]}}